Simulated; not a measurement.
{"formula": "BaZn2Sn2", "space_group": "I4/mmm", "property": "orbital make-up of the electronic states", "method": {"name": "r²SCAN, with Löwdin's projections of the states", "program": "our DFT code", "known_error": "In our tests on 61 crystals, our DFT code and VASP agreed within 0.05 eV on a centre and 1 point on a share nine times in ten, but another choice of orbitals often changes a share by 10 to 60% of itself, and typically moves a centre by 0.1 eV, or by 0.3 for an early metal's d and 0.7 for a metal's p."}, "notes": ["Our DFT code projects the states on free atoms' orbitals, made orthogonal by Löwdin's method, and our own script averages over energy, so counts and shares are approximate.", "A shell's centre is the mean energy of the middle 80% of its filled states, over all its element's atoms, and its marks are the means around their 10% and 90% points. Its count includes its share of the bonds, so a formally empty shell has one too.", "In our tests against measurement (in arXiv:1505.05245 and arXiv:2007.11150), r²SCAN put the d states of Zn and Cd 1.6 to 3.2 eV too high.", "Energies are from the Fermi level, and states are counted down to −17 eV. A shell may have gaps between its marks, so its centre is a mean and needn't be a level. Weight in a distant band can pull a mark far out, and the centre too.", "Densities of states are of both spins, and are converged to about 5%, except beside narrow peaks and in dips. Those at the Fermi level are averaged over about 0.1 eV, so beside a steep edge they take in its tail.", "The rest of the states lies in shells that aren't named, such as most elements' outer s, or in no orbital, as between the atoms. Most metals' empty p shells aren't projected on, so their neighbours' counts and shares take in part of that weight.", "The empty d shell of Ba is projected on for the shares, and not for the counts.", "The d shell of Ba is wide enough to take in part of the neighbours' states, so its weight at the Fermi level can be too high.", "These states are calculated without spin–orbit coupling, which would split Ba 5p and Sn 5p."], "caution": "The crystal's structure or ground state is in some doubt; see the notes after the results.", "structure": {"cell": {"a": 4.813, "c": 11.223}, "sites": [["Ba", "2a", 0, 0, 0], ["Zn", "4d", 0, 0.5, 0.25], ["Sn", "4e", 0, 0, 0.371]], "relaxed_in": "r²SCAN", "starting_structure": "a calculated one from the Open Quantum Materials Database"}, "values": {"filled_shells": {"Ba 5p": {"electrons_per_atom": 6.0, "centre_eV": -14.14, "lower_mark_eV": -14.2, "upper_mark_eV": -13.8}, "Zn 3d": {"electrons_per_atom": 10.0, "centre_eV": -7.69, "lower_mark_eV": -8.0, "upper_mark_eV": -7.5}, "Sn 5s": {"electrons_per_atom": 1.7, "centre_eV": -7.68, "lower_mark_eV": -9.5, "upper_mark_eV": -3.2}, "Sn 5p": {"electrons_per_atom": 3.8, "centre_eV": -2.7, "lower_mark_eV": -6.4, "upper_mark_eV": -0.8}}, "states_at_the_fermi_level_per_eV_per_atom": 0.23, "mean_states_per_eV_per_atom_in_ranges_from_the_fermi_level": {"−1.5 to 0 eV": 0.35, "−0.3 to 0 eV": 0.22, "0 to 0.3 eV": 0.17, "0 to 1.5 eV": 0.38}, "shares_at_the_fermi_level_percent": {"Sn 5p": 53, "Ba 5d": 15, "Sn 5s": 3, "Zn 3d": 1, "the rest": 28}, "states_at_the_fermi_level_per_eV_per_atom_of_its_element": {"Ba 5d": 0.18, "Zn 3d": 0.007, "Sn 5s": 0.016, "Sn 5p": 0.3}}, "ground_state": {"method": "r²SCAN", "program": "our DFT code", "energy_above_hull_meV_per_atom": 19, "magnetic_order": "none"}, "notes_on_the_results": {"notes": ["Within 1.5 eV of the Fermi level the density of states, per eV and atom and averaged over about 0.1 eV, is highest (0.52) at +1.45 eV. Within 1.5 eV of the Fermi level it is lowest (0.15) at +0.15 eV.", "The remaining notes are on the crystal's structure and ground state.", "The crystal lies 19 meV per atom above another structure of this formula, a measured one (COD 7222661) in space group P4/nmm."]}, "run_times": {"this_property": ["Our DFT code, r²SCAN single point with density of states, 2 runs (5 atoms, 8×8×8 k-mesh, 15×15×15 k-mesh for the density of states): 46 to 63 s each on 4 vCPUs (Intel Xeon).", "Of these, the runs added for the analysis of the shells (methods run: r²SCAN) used 4.2 vCPU-minutes.", "Of these, the runs added for the analysis of the Fermi level (methods run: r²SCAN) used 3.1 vCPU-minutes.", "A calculation may also rest on runs that weren't added for it."]}}